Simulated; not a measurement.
{"formula": "C5H10ErNO8", "space_group": "P2_1", "property": "large polarons", "method": {"name": "r²SCAN+rVV10, by Fröhlich's model and Feynman's solution of it, from the band masses, the Born charges and the vibrations at Γ, with the response to a field in r²SCAN", "program": "our DFT code", "known_error": "In our tests on six simple semiconductors and halides, the electrons' coupling lay within 20% of the value that follows from measurements in five (listed by Devreese, arXiv:cond-mat/0004497) and was half of it in CuCl (whose measured phonon we took from memory), and holes, edges of d or f bands and compounds of Pb, Bi or Po weren't tested; none of those tests used our PAW files with 4f in the core."}, "notes": ["With 4f held in the core, the band edges are those of the other electrons, and the real crystal may have a 4f level between them.", "Masses are in electron masses, at the polar phonons' energy from each band edge, and α is the Fröhlich coupling. The model leaves out short-range forces, which can trap a carrier whatever its α.", "Here k is in the reciprocal vectors of the cell that is given.", "The remaining notes are on the crystal's structure and ground state.", "Er is calculated as trivalent, with its 4f electrons held in the core, so their moment and levels are left out. Its PAW file is pslibrary's, regenerated with an added f projector that was set by agreement with VASP.", "The gap in r²SCAN+rVV10 is usually too narrow, but the 4f levels that are left out, above all Pr's and Tb's, can really lie inside a wide gap, and make the real one narrower still."], "structure": {"cell": {"a": 6.555, "b": 7.526, "c": 9.041, "beta": 100.54}, "sites": [["N", "2a", 0.158, -0.0062, 0.1934], ["H", "2a", 0.0654, 0.3958, 0.9852], ["H", "2a", 0.0907, 0.625, 0.9425], ["H", "2a", 0.0625, 0.7916, 0.433], ["H", "2a", 0.1638, 0.4581, 0.8221], ["H", "2a", 0.1582, 0.0558, 0.2967], ["H", "2a", 0.1718, 0.4011, 0.2697], ["H", "2a", 0.2112, 0.8646, 0.2153], ["H", "2a", 0.2574, 0.0578, 0.1348], ["H", "2a", 0.4186, 0.5914, 0.6051], ["H", "2a", 0.3963, 0.8201, 0.0324], ["Er", "2a", 0.3392, 0.0402, 0.7062], ["C", "2a", 0.0279, 0.7343, 0.5371], ["C", "2a", 0.056, 0.4932, 0.8955], ["C", "2a", 0.1511, 0.5437, 0.2457], ["C", "2a", 0.433, 0.4478, 0.5848], ["C", "2a", 0.4957, 0.2526, 0.0285], ["O", "2a", 0.0282, 0.1079, 0.7759], ["O", "2a", 0.112, 0.1164, 0.4756], ["O", "2a", 0.1279, 0.7892, 0.6597], ["O", "2a", 0.311, 0.6347, 0.2407], ["O", "2a", 0.3609, 0.3438, 0.6711], ["O", "2a", 0.3887, 0.1279, 0.9618], ["O", "2a", 0.4777, 0.9006, 0.5209], ["O", "2a", 0.4854, 0.3047, 0.1587]], "relaxed_in": "r²SCAN+rVV10", "starting_structure": "a measured one from the Crystallography Open Database"}, "values": {"electron_frohlich_coupling": 9.7, "electron_polaron_binding_meV": null, "electron_polaron_mass_m_e": null, "hole_frohlich_coupling": 12.4, "hole_polaron_binding_meV": null, "hole_polaron_mass_m_e": null, "mean_longitudinal_polar_phonon_meV": 47}, "ground_state": {"method": "r²SCAN+rVV10", "program": "our DFT code", "energy_above_hull_meV_per_atom": 120, "magnetic_order_without_4f_moments": "none"}, "notes_on_the_results": {"notes": ["ε∞ is 2.62 and ε₀ is 6.17, and 1/ε∞ − 1/ε₀, as a mean over directions, is 0.218. The longitudinal polar modes that screen most lie between 24 and 205 meV. One mean stands for them only roughly.", "Electrons, at the zone-boundary point k = (0.5, 0, 0): the conductivity mass is 6.8, and α uses ⟨√m⟩² = 5.8. Summed over the polar modes, α is 9.70, and with a mean phonon of 47 meV the length √(ħ/2mω) is 3.7 Å. The polaron is bound by 602 meV, and its mass is 760. With the band's anisotropy, the coupling adds to the polaron's mass, to first order, as α = 10.91 would in a round band. By direction and band, the masses run from about 3.0 to 14 or more, so one mass stands for them only roughly. The polaron's binding and mass count as no value, since so strongly coupled a carrier may well trap itself and hop, which a large polaron's model doesn't describe.", "Holes, at a point near k = (0.48, 0.17, −0.47): the conductivity mass is 12, and α uses ⟨√m⟩² = 9.4. Summed over the polar modes, α is 12.42, and with a mean phonon of 47 meV the length √(ħ/2mω) is 3.0 Å. The polaron is bound by 896 meV, and its mass is 5100. With the band's anisotropy, the coupling adds to the polaron's mass, to first order, as α = 15.08 would in a round band. By direction and band, the masses run from about 3.4 to 19 or more, so one mass stands for them only roughly. The polaron's binding and mass count as no value, since so strongly coupled a carrier may well trap itself and hop, which a large polaron's model doesn't describe. Many carriers would lie further from the edge than the band was followed, so the conductivity mass and the polaron's mass are rough.", "Each band within 0.12 eV of an edge is calculated out to 0.4 Å⁻¹ from it, and interpolated smoothly between the calculated directions. The conductivity mass is from the carriers' mean squared speed in those bands, by Boltzmann's weights. Their kT is set to two fifths of the phonons' energy, so that a parabolic band's current would be carried at that energy.", "For the coupling and the range of masses, a band is taken as a parabola in each direction, which understates α and the polaron's mass where it flattens further out. Where it doesn't reach the phonons' energy, the parabola is fitted where it comes nearest to that, and is rough. In the coupling, a split-off band counts by its Boltzmann factor at 300 K, or is left out if it's over 0.04 eV away and flat in some direction. A polaron's mass is the conductivity mass times the factor that Feynman's whole solution gives for the ellipsoid that best fits its band."]}, "run_times": {"this_property": ["Our DFT code, r²SCAN+rVV10 finite-difference Γ-point phonons with their ground state (50 atoms, 24 k-points): 2.7 h on 16 vCPUs (Intel Xeon).", "Our DFT code, r²SCAN DFPT permittivity and Born charges with their ground state (50 atoms, 24 k-points): 3.5 min on 16 vCPUs (Intel Xeon).", "Our DFT code, r²SCAN+rVV10 single point with band energies, 3 runs (50 atoms, 24 k-points): from 14 s (bands at 1 k-point) to 87 s (bands at 393 k-points) on 16 vCPUs (Intel Xeon), summing to 2.7 min.", "Together these used 44 vCPU-hours."]}}